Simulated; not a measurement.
{"material": "ZrRuSi on Si(110)", "family": "metallic compounds on silicon and germanium", "design": {"semiconductor": "Si", "face": "(110)", "contact": "ZrRuSi"}, "name": "ZrRuSi on Si(110)", "semiconductor": "Si", "semiconductor_face": "(110)", "contact": "ZrRuSi", "contact_structure": "relaxed from COD 1527597", "contact_space_group": "P-62m", "spin": "none, so any magnetic order is left out", "terminating_element": null, "segregated_element": null, "method": "Periodic cells of alternating semiconductor and contact, each with two interfaces and its own orientation of the contact, which takes the strain. The learned potential PET-MAD chose each cell's endings and arrangement. Our DFT code then relaxed all but the semiconductor's middle in r²SCAN (PAW, 480 eV). A barrier joins r²SCAN's Fermi level to the bulk's HSE06 band edges through the electrostatic potential in that middle, with spin–orbit coupling in the valence edge. It and the interface energy are means of the cell's two interfaces. The interface energy is against the bulk semiconductor and the strained contact, whose strain energy is the learned potential's, at the chemical potentials given, which are in the middle of any range that is left free, and against the pure element for any added atoms. That with no reservoir has each cell at the potentials that favour it least, of those that the two crystals allow. A relaxation has settled once its forces are under 0.12 eV/Å and the next step promises under 0.03 eV, or once they are under 0.35 eV/Å and two steps have gained under 0.03 eV.", "check_against_measurements": {"summary": "This method failed its comparison with measurements on such contacts. Against published barriers of 12 compound contacts on Si and Ge, half of them sputtered nitrides and most with one reading, it was 0.30 eV off (root mean square). The difference between two contacts was 0.36 eV off, which is worse than the 0.26 eV of predicting none, and had the right sign in only 7 of 18 pairs that differ by 0.2 eV or more. Three of the nitrides, including the worst miss, had an amorphous layer at the interface, which the calculation lacks, but it fails without them too. SiGe and interface energies are unchecked. So these values are this method's, and aren't known to be a real contact's.", "properties": {}}, "notes": ["with one cell, the barrier is that of the arrangement found, and another search could give a different one", "every interface is clean and at 0 K; the search lets the outer 3 to 4 Å of each crystal mix, which for a reactive metal can take up most or all of the contact, as that may be only 11 Å thick", "the search is short and can miss the lowest arrangement, and the barriers have no image lowering or band bending", "the k-mesh is shifted to leave out the zone's centre, so states at a band's very edge aren't sampled; a negative barrier means that the Fermi level lies in the band, and its size is rough", "VASP supplied the band edges' small steps from the k-mesh to the true extrema, and the spin–orbit shift"], "electron_barrier_eV": 0.31, "hole_barrier_eV": 0.81, "hse06_band_gap_eV": 1.12, "interface_energy_J_per_m2": 1.1, "interface_energy_with_no_reservoir_J_per_m2": 1.38, "values_are": "means over the cells", "cells_without_a_result": 0, "barrier_standard_error_eV": 0.16, "barrier_standard_error_is": "from the difference between a cell's two interfaces", "chemical_potentials_against_the_elements_eV": {"Si": 0.0, "Zr": -1.49, "Ru": -1.49}, "cells": [{"contact_face": "(11-20)", "contact_strains_percent": [4.1, -6.0], "area_angstrom2": 83.7, "formula": "Ru23Si129Zr25", "electron_barrier_eV": 0.31, "hole_barrier_eV": 0.81, "interface_energy_J_per_m2": 1.1, "rough_electron_barriers_at_the_semiconductors_upper_and_lower_faces_from_the_field_in_its_middle_eV": [0.15, 0.47], "k_mesh": [4, 4, 1], "largest_force_eV_per_angstrom": 0.111, "relaxation_settled": true, "thickest_mixed_layer_angstrom": 1.0, "contact_atoms": 72, "contact_atoms_over_3.6_angstrom_from_the_semiconductors": 41, "structure_from_the_learned_potential": {"lattice_angstrom": [[7.693, 0.0, 0.0], [0.0, 10.879, 0.0], [3.818, -3.911, 38.457]], "species": ["Ru", "Ru", "Ru", "Ru", "Si", "Si", "Si", "Si", "Si", "Si", "Zr", "Zr", "Si", "Zr", "Zr", "Zr", "Zr", "Ru", "Si", "Si", "Si", "Si", "Si", "Si", "Si", "Si", "Si", "Si", "Si", "Si", "Si", "Si", "Si", "Si", "Si", "Si", "Si", "Si", "Si", "Si", "Si", "Si", "Si", "Si", "Si", "Si", "Si", "Si", "Si", "Si", "Si", "Si", "Si", "Si", "Si", "Si", "Si", "Si", "Si", "Si", "Si", "Si", "Si", "Si", "Si", "Si", "Si", "Si", "Si", "Si", "Si", "Si", "Si", "Si", "Si", "Si", "Si", "Si", "Si", "Si", "Si", "Si", "Si", "Si", "Si", "Si", "Si", "Si", "Si", "Si", "Si", "Si", "Si", "Si", "Si", "Si", "Si", "Si", "Si", "Si", "Si", "Si", "Si", "Si", "Si", "Si", "Si", "Si", "Si", "Si", "Si", "Si", "Si", "Si", "Zr", "Si", "Si", "Si", "Si", "Si", "Si", "Si", "Si", "Ru", "Ru", "Ru", "Ru", "Si", "Si", "Si", "Si", "Si", "Si", "Zr", "Zr", "Zr", "Zr", "Zr", "Zr", "Ru", "Ru", "Ru", "Ru", "Ru", "Ru", "Si", "Si", "Si", "Si", "Si", "Si", "Zr", "Zr", "Zr", "Zr", "Zr", "Zr", "Ru", "Ru", "Ru", "Ru", "Ru", "Ru", "Si", "Si", "Si", "Si", "Si", "Si", "Zr", "Zr", "Zr", "Zr", "Zr", "Zr", "Ru", "Ru"], "cartesian_positions_angstrom": [[4.099, 9.877, -15.631], [3.646, 7.098, -15.551], [0.212, 7.124, -15.517], [7.526, 9.824, -15.499], [2.046, 8.778, -14.948], [5.671, 8.191, -14.906], [-0.015, 1.322, -14.81], [3.827, 4.801, -14.77], [0.032, 4.873, -14.735], [3.9, 1.296, -14.724], [1.896, 3.051, -13.923], [5.828, 3.087, -13.899], [0.007, 8.273, -13.394], [5.896, 10.72, -13.411], [1.756, 10.82, -13.293], [2.013, 6.239, -13.334], [5.671, 6.141, -13.166], [3.844, 8.653, -13.138], [0.051, 4.412, -12.248], [3.834, 4.073, -12.057], [5.78, 8.384, -11.649], [1.896, 8.386, -11.659], [5.094, 1.818, -11.577], [2.642, 1.877, -11.542], [3.859, 10.485, -11.522], [-0.02, 9.879, -11.354], [0.018, 5.408, -9.944], [3.846, 5.403, -9.932], [5.791, 6.81, -9.819], [1.918, 6.828, -9.819], [5.743, 1.374, -9.391], [1.974, 1.37, -9.381], [0.008, 0.112, -9.354], [3.861, -0.002, -9.25], [0.004, 4.197, -7.817], [3.852, 4.197, -7.803], [5.797, 8.057, -7.744], [1.909, 8.057, -7.742], [0.008, 9.447, -7.627], [5.776, 2.86, -7.643], [1.927, 2.861, -7.638], [3.854, 9.349, -7.569], [5.785, 6.78, -5.77], [5.773, 1.385, -5.782], [1.917, 6.78, -5.769], [1.928, 1.384, -5.78], [0.003, 0.002, -5.757], [0.003, 5.432, -5.793], [3.85, -0.008, -5.763], [3.85, 5.451, -5.793], [0.0, 9.519, -3.846], [0.0, 4.08, -3.846], [3.846, 9.519, -3.846], [3.846, 4.08, -3.846], [1.923, 2.72, -3.846], [1.923, 8.159, -3.846], [5.77, 2.72, -3.846], [5.77, 8.159, -3.846], [1.923, 1.36, -1.923], [1.923, 6.8, -1.923], [5.77, 1.36, -1.923], [5.77, 6.8, -1.923], [3.846, 5.44, -1.923], [3.846, 0.0, -1.923], [0.0, 5.44, -1.923], [0.0, 0.0, -1.923], [3.846, 4.08, 0.0], [3.846, 9.519, 0.0], [0.0, 4.08, 0.0], [0.0, 9.519, 0.0], [5.77, 8.159, 0.0], [5.77, 2.72, 0.0], [1.923, 8.159, 0.0], [1.923, 2.72, 0.0], [5.77, 6.8, 1.923], [5.77, 1.36, 1.923], [1.923, 6.8, 1.923], [1.923, 1.36, 1.923], [0.0, 0.0, 1.923], [0.0, 5.44, 1.923], [3.846, 0.0, 1.923], [3.846, 5.44, 1.923], [0.0, 9.519, 3.846], [0.0, 4.08, 3.846], [3.846, 9.519, 3.846], [3.846, 4.08, 3.846], [1.923, 2.72, 3.846], [1.923, 8.159, 3.846], [5.77, 2.72, 3.846], [5.77, 8.159, 3.846], [1.92, 1.372, 5.788], [1.92, 6.794, 5.797], [5.767, 1.367, 5.786], [5.766, 6.796, 5.785], [3.84, 5.448, 5.788], [3.837, 0.001, 5.729], [-0.003, 5.448, 5.787], [0.003, 0.001, 5.728], [0.014, 9.438, 7.563], [3.826, 9.438, 7.564], [5.76, 2.817, 7.668], [1.913, 2.8, 7.695], [-0.016, 4.134, 7.754], [3.844, 4.133, 7.754], [5.766, 8.118, 7.748], [1.919, 8.073, 7.799], [0.01, 0.137, 9.23], [3.821, 0.136, 9.232], [5.764, 1.454, 9.543], [1.918, 1.518, 9.653], [5.762, 6.783, 9.744], [7.644, 5.379, 9.78], [3.881, 5.378, 9.781], [1.917, 6.669, 9.813], [1.911, 10.062, 11.232], [6.938, 10.028, 11.177], [4.583, 10.032, 11.18], [5.764, 1.332, 11.941], [5.755, 7.848, 11.89], [1.918, 1.958, 12.075], [4.068, 4.599, 12.051], [7.448, 4.598, 12.05], [1.911, 7.269, 12.125], [0.062, 8.662, 12.94], [3.755, 8.664, 12.942], [0.065, 0.521, 12.987], [3.769, 0.523, 12.991], [3.877, 2.766, 13.614], [7.64, 2.763, 13.61], [3.882, 6.423, 13.612], [7.638, 6.421, 13.612], [5.763, 9.962, 13.705], [1.918, 10.093, 14.079], [1.912, 4.591, 13.876], [5.759, 4.592, 14.199], [5.758, 1.4, 15.092], [5.76, 7.652, 15.222], [1.914, 7.676, 15.15], [1.912, 1.628, 15.256], [7.549, 10.009, 15.374], [3.981, 10.01, 15.373], [3.747, 5.922, 16.111], [0.089, 5.917, 16.106], [3.992, 3.252, 16.117], [-0.164, 3.249, 16.109], [1.918, 4.359, 16.741], [5.766, 4.809, 16.98], [3.886, 0.982, 17.049], [-0.062, 0.985, 17.05], [3.823, 8.191, 17.056], [0.001, 8.178, 17.062], [1.909, 10.039, 17.477], [5.762, 10.011, 17.638], [1.916, 2.207, 18.561], [5.754, 2.449, 18.401], [1.928, 6.754, 18.384], [5.742, 6.961, 18.583], [3.706, 4.585, 18.602], [0.138, 4.576, 18.589], [4.008, 0.502, 19.531], [-0.188, 0.496, 19.526], [3.677, 8.68, 19.539], [0.153, 8.683, 19.529], [1.911, 10.306, 20.229], [5.761, 9.78, 20.365], [3.786, 6.405, 20.412], [0.043, 6.404, 20.342], [3.868, 2.768, 20.394], [-0.051, 2.755, 20.38], [1.913, 4.56, 20.888], [5.757, 4.605, 20.845], [1.894, 7.904, 21.729], [5.793, 7.63, 21.916], [1.911, 1.522, 21.93], [5.749, 1.258, 21.755], [3.753, 10.061, 21.98], [0.063, 10.044, 21.987]]}, "structure_relaxed_in_r2scan": {"lattice_angstrom": [[7.693, 0.0, 0.0], [0.0, 10.879, 0.0], [3.826, -3.913, 38.423]], "species": ["Ru", "Ru", "Ru", "Ru", "Si", "Si", "Si", "Si", "Si", "Si", "Zr", "Zr", "Si", "Zr", "Zr", "Zr", "Zr", "Ru", "Si", "Si", "Si", "Si", "Si", "Si", "Si", "Si", "Si", "Si", "Si", "Si", "Si", "Si", "Si", "Si", "Si", "Si", "Si", "Si", "Si", "Si", "Si", "Si", "Si", "Si", "Si", "Si", "Si", "Si", "Si", "Si", "Si", "Si", "Si", "Si", "Si", "Si", "Si", "Si", "Si", "Si", "Si", "Si", "Si", "Si", "Si", "Si", "Si", "Si", "Si", "Si", "Si", "Si", "Si", "Si", "Si", "Si", "Si", "Si", "Si", "Si", "Si", "Si", "Si", "Si", "Si", "Si", "Si", "Si", "Si", "Si", "Si", "Si", "Si", "Si", "Si", "Si", "Si", "Si", "Si", "Si", "Si", "Si", "Si", "Si", "Si", "Si", "Si", "Si", "Si", "Si", "Si", "Si", "Si", "Si", "Zr", "Si", "Si", "Si", "Si", "Si", "Si", "Si", "Si", "Ru", "Ru", "Ru", "Ru", "Si", "Si", "Si", "Si", "Si", "Si", "Zr", "Zr", "Zr", "Zr", "Zr", "Zr", "Ru", "Ru", "Ru", "Ru", "Ru", "Ru", "Si", "Si", "Si", "Si", "Si", "Si", "Zr", "Zr", "Zr", "Zr", "Zr", "Zr", "Ru", "Ru", "Ru", "Ru", "Ru", "Ru", "Si", "Si", "Si", "Si", "Si", "Si", "Zr", "Zr", "Zr", "Zr", "Zr", "Zr", "Ru", "Ru"], "cartesian_positions_angstrom": [[4.02, 9.875, -15.592], [3.706, 7.086, -15.5], [0.158, 7.134, -15.435], [7.558, 9.815, -15.359], [2.038, 8.696, -14.932], [5.666, 8.243, -14.888], [-0.024, 1.338, -14.799], [3.82, 4.82, -14.648], [0.019, 4.868, -14.694], [3.884, 1.278, -14.726], [1.906, 3.025, -13.909], [5.801, 3.041, -13.879], [-0.012, 8.229, -13.297], [5.889, 10.705, -13.388], [1.767, 10.809, -13.316], [1.96, 6.258, -13.269], [5.72, 6.185, -13.148], [3.819, 8.672, -13.078], [0.043, 4.367, -12.236], [3.826, 4.146, -12.198], [5.768, 8.416, -11.627], [1.865, 8.43, -11.638], [5.117, 1.761, -11.556], [2.69, 1.839, -11.553], [3.832, 10.472, -11.495], [-0.03, 9.931, -11.347], [0.005, 5.387, -9.976], [3.836, 5.437, -10.006], [5.799, 6.821, -9.828], [1.887, 6.834, -9.837], [5.75, 1.352, -9.364], [1.982, 1.373, -9.384], [0.02, 0.107, -9.321], [3.858, -0.009, -9.226], [0.004, 4.195, -7.822], [3.85, 4.21, -7.841], [5.799, 8.045, -7.738], [1.901, 8.036, -7.736], [0.01, 9.437, -7.615], [5.772, 2.869, -7.648], [1.929, 2.867, -7.647], [3.846, 9.327, -7.567], [5.784, 6.773, -5.764], [5.766, 1.388, -5.788], [1.915, 6.77, -5.761], [1.931, 1.387, -5.787], [0.002, 0.004, -5.758], [0.003, 5.426, -5.795], [3.849, -0.013, -5.767], [3.85, 5.445, -5.807], [0.0, 9.519, -3.846], [0.0, 4.08, -3.846], [3.846, 9.519, -3.846], [3.846, 4.08, -3.846], [1.923, 2.72, -3.846], [1.923, 8.159, -3.846], [5.77, 2.72, -3.846], [5.77, 8.159, -3.846], [1.923, 1.36, -1.923], [1.923, 6.8, -1.923], [5.77, 1.36, -1.923], [5.77, 6.8, -1.923], [3.846, 5.44, -1.923], [3.846, 0.0, -1.923], [0.0, 5.44, -1.923], [0.0, 0.0, -1.923], [3.846, 4.08, 0.0], [3.846, 9.519, 0.0], [0.0, 4.08, 0.0], [0.0, 9.519, 0.0], [5.77, 8.159, 0.0], [5.77, 2.72, 0.0], [1.923, 8.159, 0.0], [1.923, 2.72, 0.0], [5.77, 6.8, 1.923], [5.77, 1.36, 1.923], [1.923, 6.8, 1.923], [1.923, 1.36, 1.923], [0.0, 0.0, 1.923], [0.0, 5.44, 1.923], [3.846, 0.0, 1.923], [3.846, 5.44, 1.923], [0.0, 9.519, 3.846], [0.0, 4.08, 3.846], [3.846, 9.519, 3.846], [3.846, 4.08, 3.846], [1.923, 2.72, 3.846], [1.923, 8.159, 3.846], [5.77, 2.72, 3.846], [5.77, 8.159, 3.846], [1.921, 1.358, 5.774], [1.921, 6.817, 5.808], [5.767, 1.365, 5.788], [5.767, 6.816, 5.811], [3.839, 5.459, 5.783], [3.843, -0.004, 5.729], [0.003, 5.459, 5.783], [-0.001, -0.004, 5.729], [0.006, 9.471, 7.597], [3.833, 9.471, 7.597], [5.766, 2.809, 7.669], [1.919, 2.774, 7.67], [-0.003, 4.124, 7.727], [3.842, 4.124, 7.727], [5.766, 8.13, 7.806], [1.92, 8.103, 7.824], [-0.008, 0.188, 9.26], [3.843, 0.189, 9.259], [5.764, 1.535, 9.617], [1.917, 1.573, 9.687], [5.764, 6.766, 9.797], [7.658, 5.359, 9.743], [3.871, 5.359, 9.744], [1.918, 6.682, 9.813], [1.916, 10.103, 11.201], [6.926, 10.011, 11.19], [4.599, 10.011, 11.189], [5.762, 1.342, 12.089], [5.762, 7.772, 11.997], [1.916, 1.947, 12.153], [4.01, 4.586, 12.014], [7.513, 4.586, 12.013], [1.916, 7.292, 12.139], [0.082, 8.672, 12.925], [3.749, 8.672, 12.923], [0.112, 0.508, 12.975], [3.721, 0.509, 12.974], [3.874, 2.745, 13.603], [7.65, 2.744, 13.601], [3.863, 6.429, 13.591], [7.662, 6.428, 13.589], [5.762, 9.965, 13.699], [1.915, 10.079, 14.161], [1.916, 4.585, 13.837], [5.761, 4.595, 14.059], [5.761, 1.415, 15.115], [5.765, 7.618, 15.223], [1.913, 7.623, 15.18], [1.915, 1.662, 15.279], [7.497, 10.007, 15.388], [4.024, 10.011, 15.384], [3.785, 5.915, 16.124], [0.05, 5.914, 16.123], [3.996, 3.253, 16.114], [-0.164, 3.249, 16.109], [1.918, 4.364, 16.701], [5.767, 4.765, 16.948], [3.898, 0.988, 17.064], [-0.071, 0.99, 17.068], [3.833, 8.185, 17.062], [-0.006, 8.171, 17.079], [1.913, 10.033, 17.433], [5.761, 10.008, 17.652], [1.915, 2.19, 18.575], [5.752, 2.452, 18.424], [1.933, 6.76, 18.381], [5.732, 6.918, 18.566], [3.646, 4.57, 18.607], [0.213, 4.569, 18.6], [4.013, 0.504, 19.542], [-0.199, 0.5, 19.55], [3.682, 8.683, 19.553], [0.156, 8.687, 19.551], [1.907, 10.319, 20.195], [5.768, 9.79, 20.366], [3.784, 6.394, 20.411], [0.032, 6.401, 20.344], [3.868, 2.76, 20.419], [-0.056, 2.754, 20.4], [1.903, 4.558, 20.872], [5.757, 4.604, 20.798], [1.899, 7.88, 21.705], [5.784, 7.638, 21.884], [1.89, 1.503, 21.953], [5.763, 1.267, 21.788], [3.751, 10.061, 21.974], [0.083, 10.047, 22.025]]}}], "notes_on_the_results": {"notes": ["the search could add or remove atoms at the chemical potentials given, as if from a reservoir, and the interface energy includes what that gained; had the two crystals been their only source, with pure elements left over, the same cells would give 1.38 J/m², or less if those elements reacted in turn"]}, "run_times": ["structure search with the learned potential PET-MAD (177 atoms): 1,324 s on 16 vCPUs (AMD EPYC).", "r²SCAN relaxation in our DFT code (177 atoms): 214 s on 16 vCPUs (Intel Xeon).", "r²SCAN single point in our DFT code (177 atoms): 1,028 s on 16 vCPUs (AMD EPYC)."]}